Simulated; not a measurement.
{"formula": "MgAg4Zn5", "space_group": "P4/mmm", "property": "electric field gradients and quadrupole couplings", "method": {"name": "r²SCAN", "program": "dft", "known_error": "In our tests on 74 crystals, 83 quadrupole couplings of various elements lay typically 10% from the measured ones, and within 25% four times in five, though small ones can be far off."}, "notes": ["The gradients are for atoms at rest. Vzz is the tensor's principal value of largest size. A coupling is the size of eQVzz/h, for the isotope's tabulated quadrupole moment Q (Stone, IAEA, INDC(NDS)-0833, 2021). A site's number counts its element's sites in the structure's order."], "caution": "Some of these results are doubtful; see the notes after them.", "structure": {"cell": {"a": 3.221, "c": 15.22}, "sites": [["Mg", "1a", 0, 0, 0], ["Ag", "2g", 0, 0, 0.2019], ["Ag", "2g", 0, 0, 0.4009], ["Zn", "1d", 0.5, 0.5, 0.5], ["Zn", "2h", 0.5, 0.5, 0.1075], ["Zn", "2h", 0.5, 0.5, 0.3026]], "relaxed_in": "r²SCAN", "starting_structure": "a calculated one from the Alexandria database"}, "values": {"sites": {"Mg": {"Vzz_1e21_V_per_m2": -0.16, "asymmetry": 0.0, "isotope": "25Mg", "quadrupole_coupling_size_MHz": 0.772, "highest_NQR_line_MHz": 0.232}, "Ag1": {"Vzz_1e21_V_per_m2": -0.77, "asymmetry": 0.0}, "Ag2": {"Vzz_1e21_V_per_m2": -1.56, "asymmetry": 0.0}, "Zn1": {"Vzz_1e21_V_per_m2": -0.37, "asymmetry": 0.0, "Vzz_axis": "along c (towards a neighbouring Zn)", "isotope": "67Zn", "quadrupole_coupling_size_MHz": 1.09, "highest_NQR_line_MHz": 0.326}, "Zn2": {"Vzz_1e21_V_per_m2": -0.32, "asymmetry": 0.0, "Vzz_axis": "along c (towards a neighbouring Zn)", "isotope": "67Zn", "quadrupole_coupling_size_MHz": 0.95, "highest_NQR_line_MHz": 0.285}, "Zn3": {"Vzz_1e21_V_per_m2": -0.19, "asymmetry": 0.0, "Vzz_axis": "along c (towards a neighbouring Zn)", "isotope": "67Zn", "quadrupole_coupling_size_MHz": 0.555, "highest_NQR_line_MHz": 0.167}}}, "ground_state": {"method": "r²SCAN", "program": "dft", "energy_above_hull_meV_per_atom": 46, "magnetic_order": "none"}, "notes_on_the_results": {"notes": ["At Zn1, a coarser mesh of k-points changes the gradient by 8%.", "At Zn2, a coarser mesh of k-points changes the gradient by 23%.", "At Zn3, a coarser mesh of k-points changes the gradient by 23%.", "At Mg, Ag1 and Ag2, a coarser mesh of k-points may change the gradient by up to a quarter, or by 0.04 × 10²¹ V/m² where it is small."]}, "run_times": {"this_property": ["r²SCAN single point with electric field gradients (10 atoms, 2,592 k-points): 16 s on 16 vCPUs (AMD EPYC).", "r²SCAN single point with electric field gradients (10 atoms, 1,176 k-points): 25 s on 4 vCPUs (AMD EPYC).", "Together these used 5.9 vCPU-minutes."]}}